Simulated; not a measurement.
{"formula": "Rb3DyTm2O6", "space_group": "C2/m", "property": "effective masses", "method": {"name": "r²SCAN without spin–orbit coupling or phonons, as the bare bands' conductivity masses, averaged over each edge's carriers at 300 K", "program": "Our DFT code and BoltzTraP2 26.3.1", "known_error": "We have no test with 4f electrons in the core, and in our tests against HSE06 with spin–orbit coupling, r²SCAN's mean masses were 8% off for the electrons of 12 semiconductors and 13% off for the holes of nine, which were mostly too light."}, "notes": ["A carrier's mass is the harmonic mean over directions.", "The distance to the next band is the least at one k-point, among the states within 0.1 eV of the edge.", "Real 4f levels, which are left out, can lie within the gap, and then take the place of a band edge.", "Coordinates of k are in the reciprocal axes of the conventional cell.", "The remaining notes are on the crystal's structure and ground state.", "Dy and Tm are calculated as trivalent, with their 4f electrons held in the core, so those moments and levels are left out. Their PAW files are pslibrary's, regenerated with an added f projector that was set by agreement with VASP.", "Tm's empty 4f level may really lie below the conduction band, and narrow the gap.", "The gap in r²SCAN is usually too narrow, unless a real 4f level lies inside it."], "caution": "Some of these results are doubtful; see the notes after them.", "values": {"electron_mass_mₑ": 0.58, "electron_masses_by_direction_mₑ": {"along a": 0.54, "along b": 0.54, "normal to the ab plane": 0.65}, "electron_density_of_states_mass_mₑ": 1.3, "effective_density_of_conduction_states_at_300_K_per_cm3": 3.7e+19, "conduction_bottom_at": "zone-boundary point k = (0, 1, 0)", "distance_to_the_next_conduction_band_eV": 0.94, "hole_mass_mₑ": 2.3, "hole_masses_by_direction_mₑ": {"along a": 1.9, "along b": 2.0, "normal to the ab plane": 3.4}, "hole_density_of_states_mass_mₑ": 6.8, "effective_density_of_valence_states_at_300_K_per_cm3": 4.4e+20, "valence_top_at": "Γ", "distance_to_the_next_valence_band_eV": 0.0}, "structure": {"cell": {"a": 5.948, "b": 10.303, "c": 6.788, "beta": 106.98}, "sites": [["Rb", "2a", 0, 0, 0], ["Rb", "4g", 0, 0.3331, 0], ["Dy", "2d", 0, 0.5, 0.5], ["Tm", "4h", 0, 0.1667, 0.5], ["O", "4i", 0.2202, 0, 0.6739], ["O", "8j", 0.2269, 0.3311, 0.674]], "relaxed_in": "r²SCAN", "starting_structure": "a calculated one from the Alexandria database"}, "ground_state": {"method": "r²SCAN", "program": "our DFT code", "energy_above_hull_meV_per_atom": 1, "magnetic_order_without_4f_moments": "none"}, "notes_on_the_results": {"notes": ["Two bands meet at the valence top, to within 5 meV.", "A check of the slopes at some points suggests that the interpolation makes the holes about 10% too heavy."]}, "run_times": {"this_property": ["Our DFT code, r²SCAN single point with band energies, 5 runs (12 atoms, 48 k-points): from 9 s to 20 s (both of those: bands at 320 k-points) on 16 vCPUs (Intel Xeon), summing to 65 s.", "BoltzTraP2, band interpolation and Boltzmann transport (12 atoms, 8 bands, 578 irreducible k-points): 15 s on 4 vCPUs (AMD EPYC).", "Together these used 18 vCPU-minutes."]}}